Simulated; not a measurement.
{"series": "A molecule breaks one of a surface atom's bonds (the etchant: HF; the proton's relay: H₂O; the surface: Si(111), with one H on each top Si atom; the site: 1; the bond: to *Si (a back bond); the atom's bonds to the solid: 1; the added atom: Si)", "what_changes": "the atom's end groups", "about": "These values are gathered from the members' own records, and the series may have further members that aren't given here. A pair of members is compared in the methods that have both. The methods disagree on it if two put it in opposite orders, each by more than any stated margin, and it's otherwise too close to tell if one is within that margin. Signs are counted likewise. A percentage is null where the mean size is within the margin. Agreement between methods doesn't show that they're right.", "quantities": [{"quantity": "the barrier from the lowest earlier minimum on the surface to the saddle, in eV"}, {"quantity": "the largest rise on the whole way from the reactants to the products, any desorption included, in eV"}, {"quantity": "the saddle's energy from the gas, in eV"}, {"quantity": "the adsorption energy, in eV", "methods_and_checks": ["Plane-wave PAW DFT on slabs in the DFT code, with no zero-point terms. A learned potential proposed the structures, r²SCAN+rVV10 converged them, and any other method is a single point on those. Where 17 saddles from the same search were set against experiments, mostly for small molecules on silicon and metals, r²SCAN+rVV10's energy from the gas was off by 0.38 eV on average (70% of their mean size), and too low in 16. Against seven measured activation energies of eliminations from silanes, halodisilanes and germanes in the gas, r²SCAN+rVV10 with zero-point terms was off by 0.18 eV on average (8%), and missed our mark on the changes between like reactions (0.28 eV off, or about 100% of their mean size). On those molecules ωB97M-V (7%) and CCSD(T) (5%) met our marks. The highest step of one atom's removal didn't predict the measured activation energies of eight whole etches of Si and SiO₂, and missed our mark. Three of those, all by halogens or their atoms, had a stage for which no path to a stable product was found, and the other five were off by 0.8 eV on average (about 80%). RPBE has no dispersion term, so can put a state that dispersion binds, as it does a large adsorbed molecule, far too high. The methods' agreement is therefore also counted without it. A value “on a cluster” is a hybrid's on the slab, corrected to the named method on a cluster that is cut from it, and so isn't independent of that hybrid's."], "members": [{"member": "Br₃", "note": "Its own record lists a doubt. Its path starts with one bond already parted, for which no saddle was located.", "r²SCAN+rVV10": -0.77, "CCSD(T) on a cluster": -0.68, "HSE06-D3(BJ)": -0.72, "rev-vdW-DF2": -0.72, "RPBE": -0.3, "ωB97M-V": -0.71}, {"member": "Cl₃", "note": "Its own record lists a doubt. Its path starts with one bond already parted, for which no saddle was located.", "r²SCAN+rVV10": -0.79, "CCSD(T) on a cluster": -0.7, "HSE06-D3(BJ)": -0.74, "rev-vdW-DF2": -0.72, "RPBE": -0.25, "ωB97M-V": -0.73}, {"member": "H(OH)₂", "note": "Its own record lists a doubt.", "r²SCAN+rVV10": -1.13, "CCSD(T) on a cluster": -0.94, "HSE06-D3(BJ)": -1.03, "rev-vdW-DF2": -1.04, "RPBE": -0.57, "ωB97M-V": -0.97}, {"member": "HF₂", "r²SCAN+rVV10": -0.85, "CCSD(T) on a cluster": -0.77, "HSE06-D3(BJ)": -0.77, "rev-vdW-DF2": -0.76, "RPBE": -0.23, "ωB97M-V": -0.79}, {"member": "H₂(OH)", "r²SCAN+rVV10": -0.98, "CCSD(T) on a cluster": -0.85, "HSE06-D3(BJ)": -0.9, "rev-vdW-DF2": -0.9, "RPBE": -0.45, "ωB97M-V": -0.88}], "agreement": {"margin": 0.03, "all methods but CCSD(T) on a cluster and RPBE": {"on_each_member's_sign": {"agree": 5, "disagree": 0}, "on_each_pair's_order": {"agree": 8, "disagree": 0, "too_close_to_tell": 2}}, "all methods": {"on_each_member's_sign": {"agree": 5, "disagree": 0}, "on_each_pair's_order": {"agree": 7, "disagree": 1, "too_close_to_tell": 2}}, "HSE06-D3(BJ) against r²SCAN+rVV10": {"on_each_member's_sign": {"agree": 5, "disagree": 0}, "on_each_pair's_order": {"agree": 8, "disagree": 0, "too_close_to_tell": 2}, "mean_difference": 0.072, "mean_absolute_difference_as_percent_of_the_mean_size": 8.0, "mean_absolute_difference_in_changes_between_members_as_percent_of_their_mean_size": 14.3}, "rev-vdW-DF2 against r²SCAN+rVV10": {"on_each_member's_sign": {"agree": 5, "disagree": 0}, "on_each_pair's_order": {"agree": 9, "disagree": 0, "too_close_to_tell": 1}, "mean_difference": 0.076, "mean_absolute_difference_as_percent_of_the_mean_size": 8.4, "mean_absolute_difference_in_changes_between_members_as_percent_of_their_mean_size": 11.0}, "ωB97M-V against r²SCAN+rVV10": {"on_each_member's_sign": {"agree": 5, "disagree": 0}, "on_each_pair's_order": {"agree": 9, "disagree": 0, "too_close_to_tell": 1}, "mean_difference": 0.088, "mean_absolute_difference_as_percent_of_the_mean_size": 9.7, "mean_absolute_difference_in_changes_between_members_as_percent_of_their_mean_size": 26.4}, "CCSD(T) on a cluster against r²SCAN+rVV10": {"on_each_member's_sign": {"agree": 5, "disagree": 0}, "on_each_pair's_order": {"agree": 9, "disagree": 0, "too_close_to_tell": 1}, "mean_difference": 0.116, "mean_absolute_difference_as_percent_of_the_mean_size": 12.8, "mean_absolute_difference_in_changes_between_members_as_percent_of_their_mean_size": 28.6}, "RPBE against r²SCAN+rVV10": {"on_each_member's_sign": {"agree": 5, "disagree": 0}, "on_each_pair's_order": {"agree": 7, "disagree": 1, "too_close_to_tell": 2}, "mean_difference": 0.544, "mean_absolute_difference_as_percent_of_the_mean_size": 60.2, "mean_absolute_difference_in_changes_between_members_as_percent_of_their_mean_size": 36.3}}}, {"quantity": "the reaction energy, in eV", "methods_and_checks": ["Plane-wave PAW DFT on slabs in the DFT code, with no zero-point terms. A learned potential proposed the structures, r²SCAN+rVV10 converged them, and any other method is a single point on those. Where 17 saddles from the same search were set against experiments, mostly for small molecules on silicon and metals, r²SCAN+rVV10's energy from the gas was off by 0.38 eV on average (70% of their mean size), and too low in 16. Against seven measured activation energies of eliminations from silanes, halodisilanes and germanes in the gas, r²SCAN+rVV10 with zero-point terms was off by 0.18 eV on average (8%), and missed our mark on the changes between like reactions (0.28 eV off, or about 100% of their mean size). On those molecules ωB97M-V (7%) and CCSD(T) (5%) met our marks. The highest step of one atom's removal didn't predict the measured activation energies of eight whole etches of Si and SiO₂, and missed our mark. Three of those, all by halogens or their atoms, had a stage for which no path to a stable product was found, and the other five were off by 0.8 eV on average (about 80%). RPBE has no dispersion term, so can put a state that dispersion binds, as it does a large adsorbed molecule, far too high. The methods' agreement is therefore also counted without it. A value “on a cluster” is a hybrid's on the slab, corrected to the named method on a cluster that is cut from it, and so isn't independent of that hybrid's."], "members": [{"member": "Br₃", "note": "Its own record lists a doubt.", "r²SCAN+rVV10": -0.97, "CCSD(T) on a cluster": -0.8, "HSE06-D3(BJ)": -0.45, "rev-vdW-DF2": -0.78, "RPBE": -1.45, "ωB97M-V": -0.85}, {"member": "Cl₃", "note": "Its own record lists a doubt.", "r²SCAN+rVV10": -1.07, "CCSD(T) on a cluster": -0.93, "HSE06-D3(BJ)": -0.62, "rev-vdW-DF2": -0.86, "RPBE": -1.42, "ωB97M-V": -0.96}, {"member": "H(OH)₂", "note": "Its own record lists a doubt.", "r²SCAN+rVV10": -1.42, "CCSD(T) on a cluster": -1.39, "HSE06-D3(BJ)": -1.12, "rev-vdW-DF2": -1.27, "RPBE": -1.53, "ωB97M-V": -1.4}, {"member": "HF₂", "r²SCAN+rVV10": -1.45, "CCSD(T) on a cluster": -1.46, "HSE06-D3(BJ)": -1.17, "rev-vdW-DF2": -1.3, "RPBE": -1.46, "ωB97M-V": -1.44}, {"member": "H₂(OH)", "r²SCAN+rVV10": -1.3, "CCSD(T) on a cluster": -1.29, "HSE06-D3(BJ)": -1.01, "rev-vdW-DF2": -1.18, "RPBE": -1.38, "ωB97M-V": -1.31}], "agreement": {"margin": 0.03, "all methods but CCSD(T) on a cluster and RPBE": {"on_each_member's_sign": {"agree": 5, "disagree": 0}, "on_each_pair's_order": {"agree": 9, "disagree": 0, "too_close_to_tell": 1}}, "all methods": {"on_each_member's_sign": {"agree": 5, "disagree": 0}, "on_each_pair's_order": {"agree": 5, "disagree": 3, "too_close_to_tell": 2}}, "HSE06-D3(BJ) against r²SCAN+rVV10": {"on_each_member's_sign": {"agree": 5, "disagree": 0}, "on_each_pair's_order": {"agree": 9, "disagree": 0, "too_close_to_tell": 1}, "mean_difference": 0.368, "mean_absolute_difference_as_percent_of_the_mean_size": 29.6, "mean_absolute_difference_in_changes_between_members_as_percent_of_their_mean_size": 48.9}, "rev-vdW-DF2 against r²SCAN+rVV10": {"on_each_member's_sign": {"agree": 5, "disagree": 0}, "on_each_pair's_order": {"agree": 9, "disagree": 0, "too_close_to_tell": 1}, "mean_difference": 0.164, "mean_absolute_difference_as_percent_of_the_mean_size": 13.2, "mean_absolute_difference_in_changes_between_members_as_percent_of_their_mean_size": 16.8}, "ωB97M-V against r²SCAN+rVV10": {"on_each_member's_sign": {"agree": 5, "disagree": 0}, "on_each_pair's_order": {"agree": 9, "disagree": 0, "too_close_to_tell": 1}, "mean_difference": 0.05, "mean_absolute_difference_as_percent_of_the_mean_size": 4.3, "mean_absolute_difference_in_changes_between_members_as_percent_of_their_mean_size": 27.5}, "CCSD(T) on a cluster against r²SCAN+rVV10": {"on_each_member's_sign": {"agree": 5, "disagree": 0}, "on_each_pair's_order": {"agree": 9, "disagree": 0, "too_close_to_tell": 1}, "mean_difference": 0.068, "mean_absolute_difference_as_percent_of_the_mean_size": 5.8, "mean_absolute_difference_in_changes_between_members_as_percent_of_their_mean_size": 37.4}, "RPBE against r²SCAN+rVV10": {"on_each_member's_sign": {"agree": 5, "disagree": 0}, "on_each_pair's_order": {"agree": 5, "disagree": 2, "too_close_to_tell": 3}, "mean_difference": -0.206, "mean_absolute_difference_as_percent_of_the_mean_size": 16.6, "mean_absolute_difference_in_changes_between_members_as_percent_of_their_mean_size": 92.4}}}]}